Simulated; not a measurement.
{"formula": "Na2PdO3", "space_group": "C2/m", "property": "Bader charges", "method": {"name": "r²SCAN, with Bader's analysis of the density", "program": "our DFT code", "known_error": "In our tests on over 100 crystals, our DFT code's and VASP's mean charges of an element differed by 0.01 e in the median, and by about 0.3 e at most, in perchlorates, where our DFT code's match a calculation with all the electrons."}, "notes": ["A Bader charge is not an oxidation state: in a salt it's usually smaller, and in an alloy it also counts how the atoms share the space.", "Our own script averages the atoms' charges, and gives any maximum of the density on a bond between two like atoms of a non-metal or metalloid to those atoms.", "The remaining notes are on the crystal's structure and ground state.", "In our tests on compounds of Rh, Ir, Pd, Pt or Au with oxygen or a halogen, the gap in r²SCAN was typically 30 to 50% narrower than HSE06's, which may itself be too wide."], "values": {"mean_charges_e": {"Na": 0.86, "Pd": 1.42, "O": -1.05}, "mean_basin_volumes_Å3": {"Na": 7.5, "Pd": 11.4, "O": 13.2}}, "structure": {"cell": {"a": 5.374, "b": 9.307, "c": 5.589, "beta": 108.99}, "sites": [["Na", "2a", 0, 0, 0], ["Na", "2d", 0, 0.5, 0.5], ["Na", "4g", 0, 0.3411, 0], ["Pd", "4h", 0, 0.167, 0.5], ["O", "4i", 0.2089, 0, 0.7098], ["O", "8j", 0.2478, 0.1817, 0.2905]], "relaxed_in": "r²SCAN", "starting_structure": "a calculated one from the Open Quantum Materials Database"}, "ground_state": {"method": "r²SCAN", "program": "our DFT code", "energy_above_hull_meV_per_atom": 0, "magnetic_order": "none"}, "run_times": {"this_property": ["Our DFT code, r²SCAN single point with Bader charges (12 atoms, 288 k-points): 21 s on 4 vCPUs (AMD EPYC)."]}}